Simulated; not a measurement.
{"step": "Ir(C2H4)2(Cp)* → Ir(C2H4)2* + (Cp)*", "covered_by": "NH*, 9 in the cell, or 5.6 a nm²", "abbreviations": {"Cp": "cyclopentadienyl, C5H5"}, "face": "Ir(111)", "about": "Part of a network of reactions for the thermal atomic layer deposition of Ir on itself. The slab was cut from the crystal at rev-vdW-DF2's lattice (a = 3.859 Å), and is 11.1 Å thick, with its lowest 67% of atoms held. In rev-vdW-DF2's tests of this slab with Cl, CO and an adatom, a finer k-mesh than the energies' moved an energy of adsorption by up to 0.02 eV (1.0%), a wider cell (where the site was the same) by 0.05 eV (2.3%), and more held layers by 0.06 eV (2.9%), where the percentages are of those energies' mean size.", "method": "Plane-wave PAW DFT in our DFT code. rev-vdW-DF2 made the structures and vibrations, from starts that learned potentials proposed, and r²SCAN+rVV10, optB88-vdW and RPBE are single points on those structures. optB88-vdW is close kin to rev-vdW-DF2, so their agreement shows little. RPBE has no dispersion, so it binds large fragments too weakly, to the slab and to each other. A star marks what is adsorbed. Energies are electronic, with no zero-point energy unless they say so. PET-MAD ran with D3 dispersion. The slab is Ir150, with its lowest 100 atoms held, in a cell of 1.61 nm² by 32.5 Å, with a dipole correction. Its k-mesh is 2×2 shifted for structures and 3×3 shifted for energies, which are extrapolated from a Gaussian smearing of 0.2 eV. Each energy had a search for lower electronic states. rev-vdW-DF2's also tested for a magnet, and the other methods have spin only where it found one. In a bond or a structure the slab's atoms are marked (s) and the layer's (l), and z is from the slab's highest atom under the layer alone. Atoms count as bonded within 1.22 times the sum of their covalent radii plus 0.1 Å, and hollows of different stacking aren't told apart. Wavenumbers are with the slab held still, so by the reduced mass the stretch of a bond to one of its atoms is too low, by up to about half where that atom is much the lighter. The layer is held still too, so the stretch of a heavy atom's bond to one of its light atoms can be several times too low. The layer's copies are spectators, and whatever the equation names is added to them. Every structure has that same count, which stay whole on the slab but are arranged anew, and its energy is taken against the layer alone, as its own search arranged it, which needn't be the lowest way. What is added can squeeze the spectators into the rest of a small cell, which can cost more than on a wide face at this coverage. Only a metal atom that is added, bare or in a complex, may bond to spectators, and not if one of its ligands is their like. Any other bond to one counts as another species, and so as another step. Whether such a layer would form, or last at a process's temperature, isn't tested here. Each reactant and product is at its lowest found, in a cell of its own with the whole layer. But Ir(C2H4)2(Cp)* was sought by landing the free molecule, so a lower form may lie behind a barrier. A path may pass through such a form, and the values still count from the given one.", "the_layer_alone_in_rev-vdW-DF2": {"copies_by_their_bonds": {"N to 3 Ir": 9}}, "search": "The learned potential PET-MAD began 32 scans, tried tops in 128 further arrangements of the spectators, and refined the lowest. Another search began from a low pose of Ir(C2H4)2(Cp)* that DFT had relaxed. DFT tried only the lowest few paths, and a lower one may exist. Moves between sites, of the spectators too, are taken to be faster than the step.", "known_errors": ["Against 15 barriers of small molecules on Ru, Rh, Ir and NiAl, derived from measurements (three are those of functionals that match molecular beams, one of them RPBE), the mean absolute error was 0.41 eV (46% of the mean size) in rev-vdW-DF2, 0.50 (55%) in r²SCAN+rVV10, 0.35 (39%) in optB88-vdW and 0.16 (18%) in RPBE. On average rev-vdW-DF2 put the 7 from the gas 0.56 eV (77%) too low, the 5 splittings on the surface 0.29 eV (31%) too low and the 3 recombinations 0.28 eV (22%) too high. In rev-vdW-DF2, 29 differences between them of over 0.2 eV (0.87 on average) were 58% off, and 86% had the right sign. So rev-vdW-DF2 missed our pass mark (0.2 eV and 25%, with differences under 50% off and 85% right in sign). RPBE met it. Trends between faces are barely tested. No measured case had a halogen, a precursor or a large ligand, or was on Mo or a silicide.", "In all 26 whole reactions that were checked against tabulated enthalpies (of metal halides, carbonyls and RuO₄), all four methods put the way from the gaseous precursor to the film too far uphill, by a mean 1.6 to 1.9 eV a molecule (47% to 57% of the mean size). Their spread doesn't show this error, and how it's shared among the steps is unknown.", "That check is of clean faces. Among spectators only two values were checked, water's binding among O on Ru and CO's barrier to burning among O on Rh (with 0.44 of a layer, against the measured 0.5), and the mean absolute error was 0.18 eV (20% of the mean size) in rev-vdW-DF2, 0.33 (37%) in r²SCAN+rVV10, 0.18 (21%) in optB88-vdW and 0.27 (30%) in RPBE. These are too few for a pass.", "A lower arrangement may exist. A fragment that is no step's reactant has seldom had such a start.", "Of 161 random states and tops on covered faces, a search twice as long from another seed found one lower by over 0.1 eV for 29 (18%), by 1.12 eV at most, and only a higher one for 25. It found one for 1 of the 2 that had none.", "In 14 random cases with no spin in the narrower cells, VASP's r²SCAN+rVV10 gave the saddles' heights over their two ends within 0.008 eV of this program's on average (1.0% of their mean size), and 0.04 eV at worst."], "outcome": "The top is a saddle that was converged on DFT's forces, with a negative curvature along its mode. DFT relaxations from its two sides gave the structures before and after it. Those could stop at 0.05 eV/Å, so either may be a shelf and no true minimum. The saddle's mode hardly changes the reacting Ir–C distance, so it's mainly another motion, such as a turn, a slide or an approach to the slab.", "top_above_the_reactants_eV": {"covered": {"rev-vdW-DF2": 1.81, "r²SCAN+rVV10": 1.82, "optB88-vdW": 1.72, "RPBE": 2.49, "range": "0.77 eV, 39% of their mean size (0.10 eV without RPBE)"}}, "top_above_the_free_molecule_eV": {"covered": {"rev-vdW-DF2": 0.9, "r²SCAN+rVV10": 0.7, "optB88-vdW": 0.64, "RPBE": 2.63, "range": "1.99 eV, 163% of their mean size (0.26 eV without RPBE)", "signs": "agree"}}, "rates": {"about": "By transition-state theory, at kT/h over the highest in free energy of the top and the two sides, with no tunnelling, diffusion or count of equivalent paths. Where two fragments meet, a constant is per site, and is to be multiplied by both coverages. The adsorbate's atoms vibrate harmonically on a rigid slab, with imaginary modes and those under 50 cm⁻¹ raised to that, which understates the entropy of what is loosely bound. They leave out the layer's own vibrations and the entropy of its arrangements. The products apart have no energy here, so no rise to them is counted.", "°C": [200, 300, 400], "forward": {"rev-vdW-DF2_zero_point_change_to_the_top_eV": -0.06, "rev-vdW-DF2_prefactor_over_the_top_at_300_°C_per_s": "1.1e+12", "log10_rate_constant_per_s": {"rev-vdW-DF2": [-6.6, -3.3, -1.0], "r²SCAN+rVV10": [-6.7, -3.4, -1.1], "optB88-vdW": [-5.7, -2.6, -0.4], "RPBE": [-13.9, -9.3, -6.1], "range": [8.2, 6.7, 5.7], "range_without_RPBE": [1.0, 0.8, 0.7]}}, "from_the_gas": {"about": "Of an ideal gas that is trapped at every collision, and then either leaves or takes this step, on 15 sites a nm². It assumes a free way to where the path begins, which may be a ready hole in the layer, so the real chance may be orders of magnitude lower.", "collisions_per_site_and_s_at_10_Pa": [4600.0, 4100.0, 3800.0], "log10_chance_per_collision_if_the_way_in_is_free": {"rev-vdW-DF2": [-15.4, -13.6, -12.3], "r²SCAN+rVV10": [-13.3, -11.9, -10.8], "optB88-vdW": [-12.6, -11.3, -10.4], "RPBE": [-33.9, -28.9, -25.3], "range": [21.3, 17.6, 14.9], "range_without_RPBE": [2.8, 2.3, 1.9]}}}, "in_rev-vdW-DF2": {"apart": {"Ir(C2H4)2(Cp)*": "it lies clear of the slab"}, "along_the_path": {"before": {"eV_against_the_top_on_the_structures_mesh": -1.77, "parting_Ir1–C16_Å": 2.23, "bonded": "it lies clear of the slab"}, "top": {"eV_against_the_top_on_the_structures_mesh": 0.0, "parting_Ir1–C16_Å": 2.2, "bonded": "no bond to the slab"}, "after": {"eV_against_the_top_on_the_structures_mesh": -1.29, "parting_Ir1–C16_Å": 3.55, "bonded": "Ir to 3 Ir"}}, "at_the_top": {"bonds_to_the_slab_Å": "none, and the nearest contact is 2.27 Å", "own_bonds_Å": {"Ir1–C2": 2.07, "Ir1–C5": 2.1, "C2–C5": 1.44, "Ir1–C8": 2.09, "Ir1–C11": 2.15, "C8–C11": 1.43, "Ir1–C14": 2.3, "Ir1–C16": 2.2, "C14–C16": 1.45, "C16–C18": 1.43, "C18–C20": 1.42, "C14–C22": 1.45, "C20–C22": 1.39}, "bader_charge_e": -0.01, "bader_charges_e": {"Ir1": 0.54, "C2": -0.07, "C5": -0.08, "C8": -0.1, "C11": -0.13, "C14": -0.15, "C16": -0.11, "C18": -0.08, "C20": -0.08, "C22": -0.05}, "work_function_eV": {"the_layer_alone": 3.64, "with_it": 3.67}, "wavenumbers_cm-1": "36i 30 33 57 84 94 108 130 157 181 193 217 230 263 314 405 461 515 537 575 598 718 739 758 764 769 787 793 801 811 821 849 871 885 926 959 976 983 1003 1022 1048 1062 1101 1153 1159 1163 1183 1248 1312 1326 1379 1390 1412 1433 1440 1462 2885 2970 2978 3030 3045 3050 3051 3065 3084 3094 3116 3125 3126", "to_the_nearest_spectators_Å": ["H7–H(l) 2.01", "C20–H(l) 2.03", "H23–H(l) 2.15"]}}, "notes": ["Ir(C2H4)2(Cp)* is bound differently on the clean face (C to 1 Ir), so the two faces' values are of unlike states.", "The clean face's top is no saddle.", "In RPBE the reactant lies above the free molecule at this structure, so barriers and rates from that state mean little there."], "notes_on_the_results": {"doubts": ["The top is taken against the reactant's rearranged layer too."]}, "run_times": ["a search for a fragment's layers with the learned potential PET-MAD (200 atoms): 5,851 s on 16 vCPUs (AMD EPYC).", "anneals by molecular dynamics, and relaxations with a learned potential, and not DFT (168 atoms): 184 s on one shared H100.", "relaxations with a learned potential, and not DFT (168 atoms): 2 s on one shared H100.", "rev-vdW-DF2 relaxation of a slab in our DFT code, 5 runs (168 atoms): 226 to 295 s each on 16 vCPUs (AMD EPYC, Intel Xeon).", "a run of our DFT code that needed more memory, 4 runs (168 to 191 atoms): 268 to 414 s each on 16 vCPUs (AMD EPYC, Intel Xeon).", "rev-vdW-DF2 single point on a slab in our DFT code, with a search for lower electronic states, 4 runs (168 to 191 atoms): 1,034 to 1,170 s each on 32 vCPUs (AMD EPYC, Intel Xeon).", "a search for a fragment's poses with the learned potential PET-MAD (173 atoms): 1,392 s on 16 vCPUs (AMD EPYC).", "a search for a step's saddles with the learned potential PET-MAD, 4 runs (173 to 191 atoms): 3,758 to 9,306 s each on 16 vCPUs (AMD EPYC, Intel Xeon).", "a search for a fragment's poses among spectators with the learned potential PET-MAD (191 atoms): 1,014 s on 16 vCPUs (Intel Xeon).", "rev-vdW-DF2 search for a saddle and its ends in our DFT code, with the learned potential PET-MAD choosing the steps, 3 runs (191 atoms): 2,068 to 10,099 s each on 16 vCPUs (AMD EPYC, Intel Xeon).", "r²SCAN+rVV10 single point on a slab in our DFT code, with a search for lower electronic states, 3 runs (168 to 191 atoms): 865 to 1,814 s each on 16 vCPUs (AMD EPYC, Intel Xeon).", "optB88-vdW single point on a slab in our DFT code, with a search for lower electronic states, 3 runs (168 to 191 atoms): 313 to 523 s each on 16 vCPUs (AMD EPYC, Intel Xeon).", "RPBE single point on a slab in our DFT code, with a search for lower electronic states, 3 runs (168 to 191 atoms): 285 to 446 s each on 16 vCPUs (AMD EPYC, Intel Xeon).", "rev-vdW-DF2 single point on a slab in our DFT code, with a search for lower electronic states, 2 runs (168 atoms): 105 to 133 s each on 16 vCPUs (AMD EPYC, Intel Xeon).", "rev-vdW-DF2 force constants of an adsorbate by finite differences in our DFT code, 4 runs (191 atoms): 2,277 to 4,309 s each on 16 vCPUs (Intel Xeon)."]}